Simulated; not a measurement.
{"subject": "Segregation of O as an interstitial to the Σ3 (112)[1-10] symmetric tilt boundary of Al3Sc (L12)", "series": ["Guests as interstitials at the Σ3 (112)[1-10] symmetric tilt boundary of Al3Sc (L12), in which the guest changes", "O as an interstitial at the grain boundaries of Al3Sc (L12), in which the boundary changes"], "method": "Plane-wave PAW r²SCAN, at a cutoff of 540 eV, with no spin–orbit coupling, zero-point energy or entropy. The periodic cell has 240 sites and one guest for every 1.64 nm² of the boundary, 13.6 Å from its images. Its size is fixed, and its second boundary, whose atoms are held, is 12.8 Å away. The learned potential PET-MAD proposed forms at the boundary from 66 starts. r²SCAN relaxed 6 of those forms, mostly the likeliest to be lowest. The perfect crystal, in a cell of 108 sites, was searched likewise. The potential also started the guest on the host's sites, with that atom pushed into a hole or onto the face, and in further holes. Forms that DFT found lower from those are included. Throughout, the perfect crystal included, the guest is an added atom. It may prefer another sort of site, which isn't compared here. A guest beside a vacancy wasn't tried, and a large one may lie lower there. Relaxations ran to 0.015 eV/Å, looser than the program's default, on 2 k-points with a Gaussian smearing of 0.25 eV. Each energy is a single point on 15 k-points, at a smearing of 0.15 eV, with a search for lower electronic states, extrapolated to no smearing. In those the program solves a few k-points and interpolates to the rest, which isn't its default, and the search's trials take a coarser mesh. The other cells' meshes are about as dense. The other methods are such single points on r²SCAN's lowest structures, scaled to their own volume of Al3Sc: PBEsol (510 eV, lengths × 0.9961) and RPBE (510 eV, lengths × 1.0128). Neighbours are an element's atoms up to 1.25 times as far as its nearest. A Bader charge is left out where the program warned that the basins are ill-defined. A segregation energy is a form's energy less that of the guest's lowest form in the perfect crystal, so a negative one means that the boundary binds it. Whether the guest would dissolve or precipitate isn't tested.", "known_errors": "In our tests on 6 cases in conducting compounds, twice the area moved the lowest segregation energy by 0.03 eV on average (3% of the mean size, and at most 0.05 eV), and the change in the work of separation by 0.02 eV on average (2% of the mean size, and at most 0.03 eV). Harder searches on other potentials found a form over 0.05 eV lower, in the bulk or at the boundary, in 1 of 20 random cases, and on the faces in 1 of 20. The wider cells were of NiAl, RuAl and TiN, the searches were in those, ZrN and TaN, and neither had a silicide or an antisite. An added guest in a conducting compound has many forms. ", "lab_check": "Too few measurements could be compared to pass or fail our segregation energies in conducting compounds. Against the only one, a loosely measured free energy in NiAl, r²SCAN bound the guest too strongly, by 438% of the measured size.", "clean_boundary": {"method": "r²SCAN", "crystal": "L12", "sigma": 3, "disorientation_deg": 60.0, "energy_J_m2": 0.94, "excess_volume_A": 0.29, "roomiest_hole_radius_A": 2.17, "roomiest_hole_radius_in_the_bulk_A": 2.04, "repeat_in_coincidence_cells": 2, "found_by": "A search of 9,263 trials on interatomic potentials, ranked by the learned PET-MAD, varied the grains' slide, the boundary's number of atoms and its repeat, at the crystal's composition. r²SCAN relaxed the lowest candidates, and this is the lowest of those that ended soundly, or the simplest that ties with it. Another form lies within 3% of its energy."}, "in_the_perfect_crystal": [{"form": "interstitial", "r²SCAN": {"nearest_site_of_the_clean_cell_A": 1.7, "guest_to_neighbours_A": {"Al": [1.82, 1.82, 1.82], "Sc": [2.12]}, "guest_Voronoi_volume_A3": 10.5, "largest_move_of_the_host_A": 0.13, "guest_Bader_charge_e": -1.87}}, {"form": "interstitial", "r²SCAN": {"nearest_site_of_the_clean_cell_A": 1.53, "guest_to_neighbours_A": {"Al": [1.76, 1.76], "Sc": [2.21, 2.21]}, "guest_Voronoi_volume_A3": 10.5, "largest_move_of_the_host_A": 0.24, "guest_Bader_charge_e": -1.8, "above_the_lowest_eV": 0.36}}], "at_the_boundary": [{"form": "interstitial, 0.5 Å from the plane", "such_places_per_nm2": 2.44, "r²SCAN": {"nearest_site_of_the_clean_cell_A": 1.63, "guest_to_neighbours_A": {"Al": [1.82, 1.82], "Sc": [2.08, 2.12]}, "guest_Voronoi_volume_A3": 11.8, "largest_move_of_the_host_A": 0.2, "guest_Bader_charge_e": -1.75, "segregation_energy_eV": -1.22}}, {"form": "interstitial, 0.5 Å from the plane", "such_places_per_nm2": 2.44, "r²SCAN": {"nearest_site_of_the_clean_cell_A": 1.65, "guest_to_neighbours_A": {"Al": [1.84, 1.87, 1.87], "Sc": [2.15]}, "guest_Voronoi_volume_A3": 11.4, "largest_move_of_the_host_A": 0.26, "guest_Bader_charge_e": -1.86, "segregation_energy_eV": -0.9}}, {"form": "interstitial, 0.5 Å from the plane", "such_places_per_nm2": 2.44, "r²SCAN": {"nearest_site_of_the_clean_cell_A": 1.81, "guest_to_neighbours_A": {"Al": [1.88, 1.9, 1.91], "Sc": [2.15]}, "guest_Voronoi_volume_A3": 11.6, "largest_move_of_the_host_A": 0.19, "guest_Bader_charge_e": -1.84, "segregation_energy_eV": -0.74}}, {"form": "interstitial, 0.8 Å from the plane", "such_places_per_nm2": 2.44, "r²SCAN": {"nearest_site_of_the_clean_cell_A": 1.73, "guest_to_neighbours_A": {"Al": [1.84, 1.86], "Sc": [2.08, 2.11]}, "guest_Voronoi_volume_A3": 11.6, "largest_move_of_the_host_A": 0.14, "guest_Bader_charge_e": -1.74, "segregation_energy_eV": -0.71}}, {"form": "interstitial, 1.7 Å from the plane", "such_places_per_nm2": 2.44, "r²SCAN": {"nearest_site_of_the_clean_cell_A": 1.75, "guest_to_neighbours_A": {"Al": [1.84, 1.85], "Sc": [2.1, 2.12]}, "guest_Voronoi_volume_A3": 11.6, "largest_move_of_the_host_A": 0.1, "guest_Bader_charge_e": -1.74, "segregation_energy_eV": -0.65}}, {"form": "interstitial, 0.6 Å from the plane", "such_places_per_nm2": 2.44, "r²SCAN": {"nearest_site_of_the_clean_cell_A": 1.93, "guest_to_neighbours_A": {"Al": [1.93, 1.93], "Sc": [2.14, 2.15, 2.4]}, "guest_Voronoi_volume_A3": 11.0, "largest_move_of_the_host_A": 0.21, "guest_Bader_charge_e": -1.72, "segregation_energy_eV": -0.54}}], "lowest_form": {"segregation_energy_eV": {"r²SCAN": -1.22, "PBEsol": -1.11, "RPBE": -1.03}, "agreement": "The methods agree on the sign. In r²SCAN, PBEsol and RPBE the boundary binds the guest. They span 0.19 eV, or 16% of the largest."}, "cohesion": {"method": "The cell is parted at the weakest cut that was found for the clean boundary (others may be as weak) by 13 Å of vacuum, with a dipole correction, and relaxed. The change in the work of separation is the guest's energy on the faces less that in its lowest form at the boundary (Rice and Wang's measure), so a positive one strengthens it and a negative one embrittles it. This is ideal brittle parting, with no plasticity, and it matters only as far as the guest gathers there. r²SCAN relaxed 6 of the potential's forms on the faces.", "lab_check": "Too few measurements could be compared to pass or fail our changes to cohesion in conducting compounds. r²SCAN had the right sign for 0 of 2 guests that mechanical tests find to strengthen NiAl's boundaries, or for 2 of 2 with the guest left where the cut finds it. No other compound was checked.", "doubts": ["Some of these results are doubtful; see the notes after them."], "with_the_guest_in_its_lowest_form_on_or_just_under_either_face": {"form": "added, in the outermost plane of a face that ends in Al", "r²SCAN": {"guest_to_neighbours_A": {"Al": [1.8], "Sc": [1.95, 2.03]}, "largest_move_of_the_host_A": 0.34, "change_in_work_function_eV": 0.0, "segregation_energy_eV": -2.46}, "change_in_work_of_separation_eV_per_guest": {"r²SCAN": -1.25, "PBEsol": -1.23, "RPBE": -1.35}, "at_this_coverage": {"r²SCAN": {"J_m2": -0.12, "percent_of_the_clean_work": -5.1}}, "agreement": "The methods agree on the sign. In r²SCAN, PBEsol and RPBE it lowers the work of separation of the boundary. They span 0.12 eV, or 9% of the largest."}, "with_the_guest_left_where_that_cut_finds_it": {"form": "added, 0.8 Å beneath the outermost plane of a face that ends in Al, though open to the vacuum", "r²SCAN": {"guest_to_neighbours_A": {"Al": [1.89, 1.94], "Sc": [2.06, 2.14]}, "largest_move_of_the_host_A": 0.42, "change_in_work_function_eV": -0.03, "segregation_energy_eV": -1.59}, "change_in_work_of_separation_eV_per_guest": {"r²SCAN": -0.38, "PBEsol": -0.47, "RPBE": -0.46}, "at_this_coverage": {"r²SCAN": {"J_m2": -0.04, "percent_of_the_clean_work": -1.6}}, "agreement": "The methods agree on the sign. In r²SCAN, PBEsol and RPBE it lowers the work of this parting, which isn't the easiest. They span 0.09 eV, or 19% of the largest."}, "notes_on_the_results": {"doubts": ["In r²SCAN, on the faces, the cell without the guest is magnetic, which may be an artefact."]}}, "structure": {"about": "The lowest form at the boundary, relaxed in r²SCAN, in Å, from the guest outwards. The boundary is normal to z.", "cell": [[11.559, 7.078, 0.0], [-11.559, 7.078, 0.0], [0.0, 0.0, 25.61]], "atoms": "O 0.00 0.00 0.00; Al 0.05 1.06 1.47; Al 0.12 0.92 -1.56; Sc -1.41 -1.43 -0.56; Sc 1.58 -1.35 0.44; Al -2.83 0.97 1.34; Al 0.10 3.32 -0.09; Al 0.08 -1.36 3.06; Al 2.99 0.80 -1.40; Al -3.01 0.83 -1.43; Al 0.06 -1.53 -3.12; Al 3.03 1.03 1.39; Al 0.10 -3.80 -0.08; Al -1.40 0.98 3.87; Al -1.41 3.23 -2.37; Al -2.79 -1.31 2.93; Sc -1.41 0.78 -3.94; Sc 1.50 3.16 -2.46; Sc 1.51 1.00 3.88; Sc -1.39 3.36 2.27; Al 1.52 0.76 -3.97; Al -2.86 3.26 -0.11; Al 1.53 3.41 2.25; Al 2.94 -1.51 -2.88; Al 2.97 -1.31 3.01; Al -2.91 -1.51 -3.04; Al 3.00 3.35 -0.13; Sc -4.33 -1.32 0.38; Sc -1.38 -3.69 2.27; Al 1.52 -3.69 2.26; Al 4.41 -1.23 0.38; Al -1.40 -3.86 -2.38; Al -2.89 -3.82 -0.08; Al 3.00 -3.73 -0.15; Sc 1.47 -3.88 -2.46; Al 0.04 3.13 -4.83; Al 0.06 3.35 4.72; Sc -4.27 1.01 3.87; Sc -1.40 -1.36 5.52; Al 1.50 -1.36 5.51; Sc -4.29 3.17 -2.47; Al -4.31 0.77 -3.95; Al 4.39 3.14 -2.41; Al -4.29 3.40 2.24; Sc -1.39 5.74 -0.39; Al 4.41 1.02 3.86; Sc 4.38 0.77 -3.98; Al -5.76 0.79 -1.40; Al -1.40 -1.57 -5.61; Sc 1.57 5.77 0.36; Al -5.76 1.03 1.36; Sc 1.51 -1.57 -5.61; Sc 4.41 3.42 2.28; Al 0.06 -3.72 4.74; Al 5.82 0.80 -1.39; Al 5.81 1.03 1.36; Al -4.28 -3.66 2.25; Sc 4.39 -3.66 2.28; Al 0.04 -3.94 -4.85; Al 0.00 -6.12 1.32; Sc -4.27 -3.90 -2.46; Al 0.10 5.58 -2.93; Al 4.37 -3.93 -2.42; Al 0.16 -6.22 -1.40; Al -2.83 3.14 -4.84; Al 0.04 5.76 2.90; Al -2.83 3.35 4.72; Al 0.05 1.01 6.38; Al 2.94 3.11 -4.85; Al 2.95 3.37 4.73; Al 0.05 0.79 -6.47; Al -5.72 -1.30 2.98; Al -5.76 -1.52 -2.86; Al 5.79 -1.52 -2.84; Al -2.83 -3.72 4.73; Al -5.78 3.35 -0.15; Al 5.85 -1.30 2.98; Al 5.78 3.36 -0.15; Al 2.95 -3.71 4.74; Al -2.83 -3.94 -4.85; Al 2.93 -3.96 -4.84; Al -2.83 1.02 6.38; Al -4.27 -1.35 5.49; Al 2.95 1.02 6.37; Al -2.84 0.79 -6.46; Al 2.94 0.78 -6.47; Sc 4.40 -1.34 5.51; Sc -4.30 -1.57 -5.58; Al 4.39 -1.59 -5.57; Al -7.16 -1.22 0.36; Al -1.38 -6.08 3.85; Sc 7.22 -1.32 0.36; Sc 1.50 -6.07 3.86; Sc 1.50 5.50 -5.55; Al -1.40 5.51 -5.56; Sc -1.38 5.72 5.47; Al 1.50 5.72 5.48; Al 0.04 -1.35 7.99; Sc -1.39 3.15 -7.34; Al -1.39 3.36 7.25; Al 1.49 3.15 -7.33; Al -5.73 3.12 -4.84; Sc 1.50 3.37 7.26; Al -5.72 3.37 4.73; Al 5.83 3.12 -4.84; Al -7.16 1.02 3.86; Al 5.84 3.37 4.73; Sc -7.18 0.77 -3.98; Al 0.05 -1.57 -8.11; Al -1.39 -3.72 7.26; Al 7.26 0.77 -3.93; Sc 1.51 -3.71 7.27; Sc 7.29 1.01 3.86; Sc -1.40 -3.93 -7.35; Al 1.49 -3.93 -7.34; Al -2.82 -1.34 7.99; Al 2.95 -1.32 7.98; Al -5.72 1.03 6.37; Al -5.73 0.77 -6.46; Al 5.85 1.03 6.36; Al -2.84 -1.56 -8.11; Al -8.57 1.03 1.36; Al 5.84 0.77 -6.46; Al -8.61 0.81 -1.39; Al 8.60 0.85 -1.40; Al 2.94 -1.57 -8.10; Al 0.05 -6.07 6.37; Al 8.79 0.95 1.32; Al 0.04 -6.30 -6.45; Al -4.28 3.15 -7.33; Sc -1.39 1.00 8.91; Al 1.51 1.03 8.89; Sc -4.28 3.37 7.27; Sc 4.39 3.14 -7.32; Al -1.39 0.80 -8.97; Sc 1.49 0.78 -8.96; Al 4.39 3.39 7.26; Sc -7.17 -1.34 5.50; Al -8.59 -1.52 -2.83; Al -8.61 -1.30 2.97; Sc -4.28 -3.71 7.27; Al -7.18 -1.59 -5.56; Al 7.29 -1.35 5.49; Al 4.39 -3.69 7.26; Al 8.66 -1.49 -2.94; Sc 7.27 -1.57 -5.55; Al 8.75 -1.32 2.91; Al -4.28 -3.93 -7.33; Sc 4.38 -3.94 -7.32; Al 0.05 5.51 -8.09; Al 0.04 5.73 7.97; Al -5.72 -1.32 7.97; Sc 4.39 1.03 8.84; Al -4.29 1.03 8.89; Sc -4.28 0.78 -8.96; Al 5.84 -1.32 7.97; Al 4.39 0.78 -8.96; Al -5.73 -1.57 -8.09; Al 5.83 -1.57 -8.09; Al 0.03 3.12 -9.90; Al 0.10 3.28 9.87; Sc 1.49 -1.38 10.34; Al 0.10 -3.80 9.88; Al -1.39 -1.45 10.44; Al 0.03 -3.96 -9.91; Al 2.94 3.10 -9.84; Sc -1.39 -1.57 -10.54; Al -2.82 3.12 -9.91; Al -8.62 1.02 6.36; Al -2.89 3.28 9.88; Al 1.51 -1.61 -10.57; Al -8.63 0.77 -6.45; Al -10.05 0.78 -3.93; Al 8.74 1.01 6.37; Al 1.51 -6.05 8.89; Sc -1.39 -6.08 8.91; Al 8.73 0.78 -6.45; Sc 10.16 0.79 -3.91; Al 2.97 3.32 9.98; Al -2.89 -3.80 9.87; Al 2.94 -3.98 -9.85; Al -2.82 -3.96 -9.91; Al 2.97 -3.76 9.99; Sc -4.27 -1.38 10.34; Al 4.39 -1.35 10.39; Sc -7.17 1.03 8.84; Al 0.17 0.95 11.41; Al -7.18 0.78 -8.96; Al 0.00 0.84 -11.48; Al 7.27 1.03 8.88; Al -4.29 -1.61 -10.57; Sc 4.39 -1.62 -10.54; Sc 7.28 0.78 -8.96; Al -5.73 3.10 -9.84; Al -8.62 -1.32 7.97; Al -2.95 0.95 11.41; Al 2.96 0.99 11.41; Al -2.78 0.84 -11.48; Al 5.83 3.10 -9.84; Al 2.98 0.76 -11.45; Sc 1.49 5.70 10.34; Al 8.74 -1.34 7.98; Al -8.62 -1.57 -8.09; Al -1.39 5.63 10.44; Sc -1.39 5.51 -10.53; Al -5.75 3.32 9.98; Al 1.51 5.47 -10.57; Al 8.72 -1.56 -8.09; Al 5.81 3.32 9.99; Al -7.17 -1.35 10.39; Sc 7.28 -1.38 10.34; Al 0.09 -1.48 12.72; Al -5.74 0.99 11.41; Al -5.77 0.76 -11.45; Al 5.82 0.99 11.41; Sc -7.17 -1.62 -10.54; Al 5.79 0.76 -11.45; Sc -1.39 3.14 12.42; Al 7.27 -1.61 -10.57; Sc 1.57 3.11 -12.45; Al 0.17 -6.13 11.41; Al 0.00 -6.23 -11.48; Al 3.00 -1.57 12.65; Sc -1.39 -3.94 12.42; Al -2.88 -1.48 12.72; Sc 1.57 -3.97 -12.45; Sc -10.07 0.78 -8.96; Al 4.39 3.01 -12.44; Sc -4.35 3.11 -12.45; Al 10.17 0.80 -8.96; Sc -4.35 -3.97 -12.45; Al 4.39 -4.06 -12.44; Al 0.09 5.60 12.72; Al 5.78 -1.57 12.65; Al -5.78 -1.57 12.65; Al -8.60 0.99 11.41; Al 8.61 0.95 11.41; Al -8.58 0.76 -11.45; Al 8.78 0.84 -11.48; Al -8.56 -1.57 12.65; Al 8.68 -1.48 12.72"}, "run_times": ["relaxations with the learned potential PET-MAD, which propose the guest's sites, 4 runs (108 to 240 atoms): 140 to 608 s each on 16 vCPUs (AMD EPYC, Intel Xeon).", "r²SCAN relaxation, 3 runs (108 to 109 atoms): 58 to 117 s each on 8 vCPUs (AMD EPYC).", "r²SCAN single point, with a search for lower electronic states, in the DFT code, 3 runs (108 to 109 atoms): 312 to 493 s each on 8 vCPUs (AMD EPYC).", "PBEsol stresses of the perfect crystal, for its lattice, in the DFT code (4 atoms): 5 s on 16 vCPUs (AMD EPYC).", "PBEsol single point, with a search for lower electronic states, in the DFT code, 2 runs (108 to 109 atoms): 144 to 146 s each on 8 vCPUs (AMD EPYC).", "RPBE stresses of the perfect crystal, for its lattice, in the DFT code (4 atoms): 5 s on 16 vCPUs (AMD EPYC).", "RPBE single point, with a search for lower electronic states, in the DFT code, 2 runs (108 to 109 atoms): 130 to 171 s each on 8 vCPUs (AMD EPYC).", "r²SCAN relaxation, 7 runs (240 to 241 atoms): 143 to 217 s each on 16 vCPUs (AMD EPYC, Intel Xeon).", "r²SCAN relaxation, 8 runs (240 to 241 atoms): 10 to 50 s each on one H200.", "r²SCAN single point, with a search for lower electronic states, in the DFT code, 9 runs (240 to 241 atoms): 58 to 216 s each on one H200.", "PBEsol single point, with a search for lower electronic states, in the DFT code, 4 runs (240 to 241 atoms): 30 to 67 s each on one H200.", "RPBE single point, with a search for lower electronic states, in the DFT code, 4 runs (240 to 241 atoms): 34 to 60 s each on one H200.", "r²SCAN relaxation, 2 runs (240 to 241 atoms): 43 to 51 s each on one H100.", "r²SCAN single point, with a search for lower electronic states, in the DFT code (241 atoms): 134 s on one H100.", "PBEsol single point, with a search for lower electronic states, in the DFT code (241 atoms): 55 s on one H100.", "RPBE single point, with a search for lower electronic states, in the DFT code (241 atoms): 58 s on one H100."]}